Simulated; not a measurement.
{"formula": "GeAsSe", "space_group": "C2/m", "property": "point defect", "of": {"defect": "interstitial H"}, "method": {"name": "HSE06 supercell at one k-point, with the atoms held where r²SCAN+rVV10 left them after a search in PBEsol, and corrected for its size", "program": "VASP 6.6.1, with our DFT code for the band gap and the permittivities, our DFT code for the step to the valence-band top, and pydefect 0.10.1 for the correction", "known_error": "Hydrogen's levels were 0.09 eV from measured ones on average in eight semiconductors. Any check of this hybrid's levels against measurement, here or in the notes, used r²SCAN's step from the supercell's highest filled level to the valence-band top. None was repeated with the hybrid's own step, which is used here. That step is calculated in our DFT code, and is taken to be the same in VASP."}, "notes": ["Charges from +1 to −1 were calculated, in a supercell of 48 atoms whose images lie 10.2 Å apart. There, at one mean-value k-point, away from Γ, VASP relaxed 15 defect structures with PBEsol, and then, with r²SCAN+rVV10, the best at each charge that the defect held. A relaxation stops, often at its first step in the second functional, once it is predicted to gain under 4 meV more in the first or 8 meV in the second, and that gain is counted. One that runs out of steps may have up to 50 meV left. The size correction (after Kumagai and Oba) uses a static permittivity of 8.3 to 14.9 by axis.", "Only its likeliest places were calculated, so a lower one may have been missed. Only the nearest neighbours are listed, so longer bonds may be left out."], "caution": "Some of these results are doubtful; see the notes after them.", "structure": {"cell": {"a": 11.511, "b": 3.84, "c": 6.773, "beta": 93.78}, "sites": [["Ge", "4i", 0.0514, 0, 0.2916], ["As", "4i", 0.4003, 0, 0.9192], ["Se", "4i", 0.1454, 0, 0.6151]], "relaxed_in": "r²SCAN+rVV10", "starting_structure": "a calculated one from the Alexandria database"}, "values": {"host_band_gap_eV": 1.08, "stable_charges": [1, 0], "transition_levels": [{"charges": "+1/0", "above_valence_band_eV": null, "below_conduction_band_eV": null}]}, "ground_state": {"method": "r²SCAN+rVV10", "program": "our DFT code", "energy_above_hull_meV_per_atom": 59, "magnetic_order": "none"}, "notes_on_the_results": {"notes": ["VASP then ran HSE06 on three of the defect's structures and on the perfect cell, with the atoms held. Those are the states that were stable in r²SCAN or might become so, and the hybrid hasn't tested any other charge. The valence-band top is the perfect cell's highest level, moved by HSE06's own step from its k-point to the true top, and the gap of 1.1 eV is HSE06's by our DFT code. The step from the perfect cell's highest filled level to the valence-band top is 0.11 eV, by two HSE06 runs in our DFT code on r²SCAN+rVV10's structures: the perfect supercell at its one k-point, and the crystal's own cell on a k-mesh. Having only one k-point shifts that level, usually downwards through the exact exchange, and counting the step from it cancels that error.", "A carrier is widely spread in the hybrid. In so small a cell its exchange with itself and the size correction then make its level too deep, so that isn't settled.", "As the Fermi level rises through the gap, the defect's charge goes from +1 to 0. (+1/0) isn't settled, and came out 0.87 eV above the valence-band top and 0.21 eV below the conduction-band bottom. No negative state was found to be stable in the gap (though the crossing (0/−1) lies only 0.03 eV inside the conduction band).", "Counting from the valence-band top, the study from r²SCAN+rVV10's energies, in the same gap, has (+1/−1) at 0.94 eV.", "At a charge of +1, it has 1 Se at 1.62 Å. At a charge of 0, with one unpaired electron, it has 1 Se at 1.62 Å.", "At a charge of 0 a carrier has a wide orbital, which in so small a cell gains up to 0.11 eV too much by exchange with itself, so it may be bound that much less.", "The remaining notes are on the crystal's structure and ground state.", "The crystal lies 59 meV per atom above another structure of this formula, a measured one (COD 1524563) in space group Pnna.", "At its size, the gap in r²SCAN+rVV10 is typically 20 to 40% too narrow, by our tests, and can be under half the real one."]}, "run_times": {"this_property": ["Our DFT code, r²SCAN single point, 2 runs (6 atoms): 5 s (60 k-points) and 12 s (288 k-points) on 4 vCPUs (AMD EPYC).", "Our DFT code, r²SCAN single point with band energies (6 atoms, 162 k-points, bands at 235 k-points): 8 s on 16 vCPUs (AMD EPYC).", "Our DFT code, r²SCAN single point with band energies, 3 runs (6 atoms): from 8 s (162 k-points, bands at 15 k-points) to 12 s (162 k-points, bands at 50 k-points) on 4 vCPUs (AMD EPYC), summing to 30 s.", "Our DFT code, HSE06 single point with band energies (6 atoms, 108 k-points, bands at 6 k-points): 99 s on 16 vCPUs (AMD EPYC).", "Our DFT code, r²SCAN DFPT Γ-point phonons, permittivity and Born charges with their ground state (6 atoms, 288 k-points, further k-points of its own for the field's response): 87 s on 16 vCPUs (AMD EPYC).", "pydefect, finite-size charge corrections, 17 runs: 2 to 3 s each on 4 vCPUs (AMD EPYC), summing to 48 s.", "Our DFT code, HSE06 single point of the perfect supercell for the step to the valence-band top (48 atoms, 1 k-point): 24 s on 16 vCPUs (Intel Xeon).", "Our DFT code, HSE06 single point with band edges for the step to the valence-band top (6 atoms, 140 k-points): 25 s on 16 vCPUs (Intel Xeon).", "Its runs, timed or not, include those on the perfect crystal, and the semilocal search for the defect's structures."]}}